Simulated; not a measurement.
{"formula": "BaTaS3", "space_group": "P6_3/mmc", "property": "electron–phonon coupling and superconductivity", "method": {"name": "Harmonic phonons and their coupling to the electrons by linear response in PBEsol, with spin–orbit coupling, and then the isotropic Eliashberg equations, with an assumed μ* of 0.13, the conventional value (arXiv:cond-mat/9604124), which we take at the phonons' root mean square energy", "program": "dft", "known_error": "In our tests on 11 heavy superconductors it gave 0.4 to 3.4 times the measured transition temperatures, and typically 0.8 times."}, "notes": ["The mesh of phonons stands for a supercell 11 Å wide. The electrons' smearing of 0.4 eV, with which the phonons were calculated, can hide a weak charge-density wave. For the sums over the Fermi surface, the phonons and their coupling were interpolated onto a much denser mesh.", "Our own script gets the gap at 0 K, which is Δ and not 2Δ, from the isotropic transition by Mitrović's fit, the coherence length from that gap, and the penetration depth from λ and the plasma energy, as means over directions for a crystal without defects.", "It's in PBEsol since the DFT code's linear response in r²SCAN doesn't take spin–orbit coupling."], "caution": "Some of these results are doubtful; see the notes after them.", "structure": {"cell": {"a": 6.924, "c": 5.701}, "sites": [["Ba", "2c", "1/3", "2/3", 0.25], ["Ta", "2a", 0, 0, 0], ["S", "6h", 0.8305, 0.661, 0.25]], "relaxed_in": "r²SCAN", "starting_structure": "a measured one from the Crystallography Open Database"}, "values": {"electron_phonon_coupling_lambda": 0.49, "lambda_by_the_element_that_moves": {"Ba": 0.08, "Ta": 0.14, "S": 0.27}, "three_lowest_branches_share_of_lambda_percent": 9, "most_strongly_coupled_share_of_the_zone_that_gives_half_of_lambda_percent": 37, "superconducting_temperature_K": 0.9, "superconducting_temperature_at_other_mu_star_K": {"0.10": 1.6, "0.16": 0.45}, "superconducting_temperature_anisotropic_K": 0.97, "superconducting_temperature_by_mcmillans_formula_K": 1.1, "superconducting_temperature_by_allen_and_dynes_formula_K": 1.1, "superconducting_gap_meV": 0.14, "london_penetration_depth_nm": 97, "coherence_length_nm": 460, "sommerfeld_coefficient_with_phonon_enhancement_mJ_per_K2_per_mol_of_formula_units": 4.5, "states_of_both_spins_at_fermi_level_per_eV_per_atom": 0.26, "plasma_energy_eV": 2.5, "root_mean_square_fermi_speed_1e6_m_per_s": 0.45, "coupling_weighted_logarithmic_mean_phonon_energy_meV": 14, "coupling_weighted_root_mean_square_phonon_energy_meV": 18, "lambda_times_mean_square_phonon_energy_meV2": 160, "phonon_energy_below_which_half_of_lambda_lies_meV": 16, "highest_phonon_energy_meV": 50}, "ground_state": {"method": "r²SCAN", "program": "dft", "energy_above_hull_meV_per_atom": 14, "magnetic_order": "none"}, "notes_on_the_results": {"notes": ["A separate calculation in r²SCAN, without spin–orbit coupling, found an imaginary harmonic phonon, of 3.2i meV. That instability is slight enough to be an error of the meshes or the functional, but it makes these values less sure.", "The values aren't for the structure given, but for the one to which it relaxes again in PBEsol without spin–orbit coupling, where its volume is 5.3% smaller.", "The anisotropic transition temperature is from equations that let the gap vary over the Fermi surface, and follow the density of states away from the Fermi level. At a quarter of that temperature, the middle 90% of the states at the Fermi level have gaps of 0.119 to 0.177 meV, a spread of 40% of their mean. With a transition under 1 K, that spread is unsure, and isn't among the values.", "With an eighth of the points on the mesh for the Fermi surface, λ comes out within 1%, and the transition within 0.1 K. The full mesh's density of states is within 3% of the converged one. The phonons' own mesh wasn't refined."]}, "run_times": {"this_property": ["PBEsol single point, 2 runs (10 atoms): 9 s (4×4×4 k-mesh) and 15 s (576 k-points) on 4 vCPUs (AMD EPYC).", "PBEsol relaxation (10 atoms, 252 k-points, 6 steps): 20 s on 4 vCPUs (AMD EPYC).", "PBEsol+SOC DFPT electron–phonon coupling with its ground state, Boltzmann resistivity and Eliashberg equations (10 atoms, 6×6×6 k-mesh, 2×2×2 q-mesh, 16×16×16 fine k- and q-mesh): 2.1 h on 60 vCPUs (AMD EPYC).", "Together these used 125 vCPU-hours."]}}